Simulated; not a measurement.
{"formula": "YScAl", "space_group": "Cmcm", "property": "Bader charges", "method": {"name": "r²SCAN, with Bader's analysis of the density", "program": "our DFT code", "known_error": "In our tests on over 100 crystals, our DFT code's and VASP's mean charges of an element differed by 0.01 e in the median, and by about 0.3 e at most, in perchlorates, where our DFT code's match a calculation with all the electrons."}, "notes": ["A Bader charge is not an oxidation state: in a salt it's usually smaller, and in an alloy it also counts how the atoms share the space.", "Our own script averages the atoms' charges, and gives any maximum of the density on a bond between two like atoms of a non-metal or metalloid to those atoms.", "Electrons between the atoms, as in an electride, count as an atom's unless the density has a maximum there."], "caution": "Some of these results are doubtful; see the notes after them.", "values": {"mean_charges_e": {"Y": 1.29, "Sc": null, "Al": -1.9}, "mean_basin_volumes_Å3": {"Y": 18.8, "Sc": 17.4, "Al": 33.7}, "electrons_outside_the_atoms_per_formula_unit": null}, "structure": {"cell": {"a": 3.611, "b": 15.697, "c": 5.09}, "sites": [["Y", "4c", 0, 0.0774, 0.25], ["Sc", "4c", 0, 0.7665, 0.25], ["Al", "4c", 0, 0.41, 0.25]], "relaxed_in": "r²SCAN", "starting_structure": "a calculated one from the Alexandria database"}, "ground_state": {"method": "r²SCAN", "program": "our DFT code", "energy_above_hull_meV_per_atom": 37, "magnetic_order": "none"}, "notes_on_the_results": {"notes": ["The density has maxima away from the nuclei, whose 0.27 electrons per formula unit belong to no atom.", "Some are so faint that a small change of the density could remove them. Sc has +0.88 e with them and about +0.70 without, so its charge is not settled.", "The basins leave out 3% of the cell, where the density is under 0.001 electrons per bohr³ or belongs to no atom."]}, "run_times": {"this_property": ["Our DFT code, r²SCAN single point with Bader charges (6 atoms, 756 k-points): 23 s on 4 vCPUs (AMD EPYC)."]}}